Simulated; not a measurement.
{"formula": "EuNi9In2", "space_group": "P4/mbm", "property": "magnetic moments under pressure", "method": {"name": "r²SCAN, from cells of slightly less and more volume with the shape and atoms relaxed, at 0 K", "program": "dft", "known_error": "In our tests of r²SCAN on three strongly magnetic metals, the net moment's fall with pressure was within 12% of the measured one in two of them, but three times too small in YFe₂, and in 29 crystals whose d ln m/d ln V was 1 or more, another meta-GGA found no magnetic order in half, and typically differed by a factor of two in the rest."}, "notes": ["The remaining notes are on the crystal's structure and ground state.", "r²SCAN puts Eu's filled 4f levels too high, which narrows the gap of a compound of divalent Eu or closes it, and its volume can be 5% too small. It also binds trivalent Eu too weakly, by about 0.6 eV for each Eu atom beyond its usual error, in our test against measurement.", "r²SCAN can give a metal moments that are too large, or that the real one lacks, and can choose the wrong order."], "caution": "The crystal's structure or ground state is in some doubt; see the notes after the results.", "structure": {"cell": {"a": 8.18, "c": 4.884}, "sites": [["Eu", "2a", 0, 0, 0], ["Ni", "2c", 0, 0.5, 0.5], ["Ni", "8j", 0.0663, 0.2091, 0.5], ["Ni", "8k", 0.1754, 0.6754, 0.2534], ["In", "4g", 0.3751, 0.8751, 0]], "relaxed_in": "r²SCAN", "starting_structure": "a calculated one from the Materials Project"}, "values": {"log_moment_slope_with_log_volume": 0.69, "hydrostatic_bulk_modulus_GPa": 143}, "ground_state": {"method": "r²SCAN", "program": "dft", "energy_above_hull_meV_per_atom": 13, "magnetic_order": "antiferromagnetic", "kind_of_order_is_decided_in_this_method": false}, "notes_on_the_results": {"notes": ["With 2% less and more volume (steps of 0.02 in ln V), and the shape and atoms relaxed, in the same magnetic order, the pressure changes by +3.00 and −2.72 GPa, which is a bulk modulus of 143 GPa. Each 1% of volume changes a by 0.31% and c by 0.37%.", "The integral of the spin density's size, which is 1.05 μB per atom, changes by −1.42% when squeezed and by +1.34% when stretched, so d ln m/d ln V is 0.69.", "The remaining notes are on the crystal's structure and ground state.", "The magnetic order is undecided, since the lowest states are too close to rank with confidence.", "In its magnetic order, a distortion shifts atoms by up to 0.02 Å, which is averaged out in the structure that is given."]}, "run_times": {"this_property": ["r²SCAN relaxation in a fixed cell, 5 runs (48 atoms, 150 k-points, spin-polarised): from 2.3 min (2 steps) to 9.3 min (4 steps) on 16 vCPUs, summing to 27 min."]}}